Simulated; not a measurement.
{"property": "capture of carriers at a defect's level", "host": "α-quartz SiO₂", "formula": "SiO2", "space_group": "P3_221", "defect": "an interstitial Si", "symbol": "Si_i", "level": "(+2/+1)", "method": "Every value is calculated by DFT, and not measured, in our plane-wave PAW DFT code. Each is under its method's name: the screened hybrid HSE06; DD-r²SCAN, which is r²SCAN with a share of 1/ε∞ = 0.417 of unscreened exact exchange; the middle-range hybrid HISS; or plain r²SCAN, whose gap is too narrow. The cell has 144 sites, on r²SCAN's lattice, with one mean-value k-point and smooth cutoffs centred on 510 eV (HSE06 and HISS) and 540 eV (DD-r²SCAN and r²SCAN). Each charge's start came from a search of many sites, shapes and spins in r²SCAN and HSE06. HSE06 relaxed those starts. To find two states that a downhill path joins, one charge's structure is then given the other charge and relaxed. Each method relaxed both states at those spins, and followed each along the line through the minima, with closed shells kept unpolarised. Lower electronic states were searched for at both minima's structures, and not at the other points. The points take a looser SCF tolerance than the default, which moved a test's energy by under 0.2 meV. Where the carrier leaves its orbital on the defect, the difference of the two curves is extended as a straight line. Levels have Kumagai and Oba's correction (Phys. Rev. B 89, 195205), and count from that method's own band edges. The ions beyond the cell are added, as a second vibration that a point charge displaces, to the relaxation energies, Huang–Rhys factors, light, barriers and cross-sections. Cross-sections follow Alkauskas, Yan and Van de Walle (Phys. Rev. B 90, 075202), on each method's anharmonic curves. All take HSE06's electron–phonon coupling with the bands within 26 meV of the edge, uncorrected for the cell's charge, and a point charge's Sommerfeld factor at HSE06's harmonic mean mass. That analysis is by our own code. There is no spin–orbit coupling, dispersion term, vibrational entropy or narrowing of the gap by vibrations.", "lab_check": {"result": "This kind missed most of the marks that were set before it was compared with measurements. Only its levels passed. The figures are HSE06's, mostly for Si, Ge and GaN, and no gate oxide or silicon nitride was checked.", "levels": "Passed in HSE06 and DD-r²SCAN, and missed in the other two. 55 of 57 were found, and missed by 0.13 eV on average (10% of the gap), and by up to 0.67. DD-r²SCAN's missed by 0.13, HISS's by 0.18 and r²SCAN's by 0.28. Differences within a host missed by 0.14 eV, which is 90% of their mean size, though those over 0.2 eV had the right sign in 93% of pairs. The only three in oxides (Ga₂O₃ and ZnO) were all about 0.4 eV too shallow (34 to 71% of their depth). HSE06's gaps of GaN and AlN are 8% too narrow, and the other hybrids' 5 to 16% too wide. Oxides' gaps may be further off.", "relaxation_energies": "Missed. 20 were too large by 0.17 eV on average (53% of the measured mean), as an offset and not a factor, and the other hybrids' were larger still. In GaN about 0.07 eV of that comes from how the measured ones are defined. Changes within a host were good to 28%, and those over 0.1 eV had the right sign in 96% of pairs. Ten phonon energies were 37% too low, largely as they leave out the ions beyond the cell.", "light": "Missed. All 16 energies were too low, by 0.45 eV on average (17%; DD-r²SCAN's missed by 12% and HISS's by 11%) and by up to 1.3 in ZnO, though changes over 0.2 eV within a host all had the right sign. Ten widths in GaN were within 11% on average, but their order was unreliable.", "cross_sections": "Missed badly. 30 of 44 got a value. The 16 that release under three times their relaxation energy were off by a median factor of 10, and by up to 10⁵. The other 14 were off by a median factor of about 6,000, and by up to 10¹⁰ or more, nearly all too low, as were all 7 at attractive centres.", "barriers": "Missed. The cross-sections' own had a value for only 11, which missed by 0.02 eV on average, or as much as their size. Of the 16 classical barriers on the curves, 8 were under 0.1 eV, and the rest were 0.12 to 2.3 eV. So a high barrier or a small cross-section here doesn't show that the real capture is slow."}, "known_error": "A random sample, of 69 levels of 25 defects, was repeated in HSE06 in a cell about twice as large, at one k-point. In gaps over 2 eV the levels moved by 0.3% of the gap on average, the relaxation energies by 1.5% of their mean and the barriers by 5% of theirs. In narrower gaps those were 1.3%, 7% and 27%, the last mostly in a few cases. Cross-sections typically moved under twofold, but at worst by over 10⁵ (in Ge). By the later, fuller set of those repeats, about one in nine distances between the minima, and one in seven Huang–Rhys factors, moved by 10% or more. Searching 26 crossings in all coordinates changed their barriers by about 20% of their mean, and lowered 5 by over 0.1 eV. In a small cell, VASP's HSE06 repeated 172 sums of the two relaxation energies to 0.3% of their mean in the wider gaps, and to 0.5% in the narrower. In one more it ended in another electronic state, and was 55% higher. A barrier that rests on an extended curve is rough. Searching 47 defects again, with three times the random moves, found a state that was over 0.1 eV lower at 5 of their 154 stable charges (3%), all in oxides.", "definitions": "Q is the mass-weighted distance along the straight line from the higher charge's minimum (x = 0) to the lower's (x = 1). A charge's relaxation energy is its energy at the other's structure above its own minimum. Its phonon energy is from the cell's curvature along Q about that minimum, and its Huang–Rhys factor counts the phonons in its relaxation. A barrier on the curves is the least classical energy at which the two states meet, with the carrier at its band's edge. Tunnelling or a crossing off the line can make a real activation energy far lower, and a repulsive centre's field adds to it. Marcus's is (released − λ)²/4λ, for the mean relaxation energy λ, where the two are within twofold. A capture is inverted if it releases more than the final charge's relaxation energy. Light's energies are vertical ones, between the level and that band's edge. They're given where they lie in the gap and both charges keep the carrier on the defect, and don't show that it glows. A width is at half height, for a Gaussian. It takes one vibration along the line for all those in the cell, and so is narrower than they would give wherever soft and stiff ones both take part. A cross-section is for direct capture by many phonons alone, into one final structure, and is the coefficient over √(3kT/m), with the density-of-states mass. It leaves out capture through excited or hydrogen-like states, other vibrations, Auger capture and light, so a real one can be far larger. The carrier is taken to be in its band, though many oxides trap holes by themselves. A host's atom between the sites, with an empty site beside it, has sometimes just swung aside by about 1 Å, with its bonds whole. A small v is a vacancy.", "notes_with_values_in_HSE06_unless_they_name_another_method": ["Some of these results are doubtful; see the notes after them."], "band_gap_eV": {"HSE06": 7.82, "DD-r²SCAN": 10.58, "HISS": 8.97, "r²SCAN": 6.61}, "level_above_valence_band_eV": {"HSE06": 4.86, "DD-r²SCAN": 6.46, "HISS": 5.56, "r²SCAN": 3.88}, "distance_between_the_minima_u½Å": {"HSE06": 8.2, "DD-r²SCAN": 9.01, "HISS": 8.77, "r²SCAN": 8.16}, "longest_move_of_an_atom_Å": {"HSE06": 0.82, "DD-r²SCAN": 0.89, "HISS": 0.85, "r²SCAN": 0.81}, "part_of_each_relaxation_energy_from_ions_beyond_the_cell_eV": 0.33, "states": [{"charge": 2, "net_spin_μB": 0, "structure_in_HSE06": "One Si lies between the sites, with 4 O at 1.58 to 1.78 Å. One Si lies between the sites, with 2 O at 1.61 to 1.99 Å. A 4-fold site of Si is empty, 1.56 Å from the Si and 2.38 Å from the Si. Those two atoms are 3.55 Å apart.", "relaxation_energy_eV": {"HSE06": 1.33, "DD-r²SCAN": 1.43, "HISS": 1.41, "r²SCAN": 1.25}, "phonon_energy_meV": {"HSE06": 20, "DD-r²SCAN": 21, "HISS": 21, "r²SCAN": 19}, "Huang_Rhys_factor": {"HSE06": 53.0, "DD-r²SCAN": 54.0, "HISS": 54.0, "r²SCAN": 50.0}}, {"charge": 1, "net_spin_μB": 1, "structure_in_HSE06": "One Si lies between the sites, with 4 O at 1.58 to 1.78 Å. One Si lies between the sites, with 1 O at 1.67 Å. Those two atoms are 3.25 Å apart.", "relaxation_energy_eV": {"HSE06": 1.89, "DD-r²SCAN": 2.12, "HISS": 2.07, "r²SCAN": 1.81}, "phonon_energy_meV": {"HSE06": 17, "DD-r²SCAN": 17, "HISS": 17, "r²SCAN": 17}, "Huang_Rhys_factor": {"HSE06": 95.0, "DD-r²SCAN": 110.0, "HISS": 100.0, "r²SCAN": 89.0}}], "electron_capture": {"reaction": "Si_i(+2) + e⁻ → Si_i(+1)", "centre": "attractive", "energy_released_eV": {"HSE06": 2.97, "DD-r²SCAN": 4.12, "HISS": 3.42, "r²SCAN": 2.72}, "barrier_rests_on_an_extended_curve_in": "HSE06, HISS and r²SCAN", "Marcus's_barrier_eV": {"HSE06": 0.29, "DD-r²SCAN": 0.78, "HISS": 0.41, "r²SCAN": 0.23}, "emitted_light_eV": {"HSE06": 1.08, "DD-r²SCAN": 2.0, "HISS": 1.35, "r²SCAN": 0.91}, "its_width_at_0_K_eV": {"HSE06": 0.54, "DD-r²SCAN": 0.55, "HISS": 0.55, "r²SCAN": 0.53}, "absorbed_light_that_frees_the_carrier_eV": {"HSE06": 4.29, "DD-r²SCAN": 5.55, "HISS": 4.82, "r²SCAN": 3.97}, "doubts_on_the_cross_section": "With the coupling at Si_i(+2) instead, HSE06 gives 6.9e-17 cm². An attractive centre often captures much faster through its hydrogen-like states.", "direct_multiphonon_cross_section_at_300_K_cm²": {"HSE06": 1.2e-15, "DD-r²SCAN": 1.3e-20, "HISS": 8e-17, "r²SCAN": 3.8e-15}, "its_range_among_the_hybrids_in_decades": 5.0, "in_HSE06": {"coupling_eV_per_u½Å": 0.011, "coupling_taken_at": "Si_i(+1)", "Sommerfeld_factor_at_300_K": 51.0, "coefficient_at_300_K_cm³_per_s": 1.9e-08, "cross_section_cm²": {"150 K": 1.2e-15, "450 K": 1.5e-15}, "its_activation_energy_near_300_K_eV": 0.01}}, "hole_capture": {"reaction": "Si_i(+1) + h⁺ → Si_i(+2)", "centre": "repulsive", "energy_released_eV": {"HSE06": 4.86, "DD-r²SCAN": 6.46, "HISS": 5.56, "r²SCAN": 3.88}, "barrier_on_the_curves_eV": {"HSE06": "not found, as the level stops moving", "DD-r²SCAN": "not found, as the level stops moving", "HISS": "not found, as the level stops moving", "r²SCAN": "over 2.5"}, "Marcus's_barrier_eV": {"HSE06": 1.64, "DD-r²SCAN": "over 2.5", "HISS": 2.1, "r²SCAN": 0.91}, "emitted_light_eV": {"HSE06": 3.53, "DD-r²SCAN": 5.03, "HISS": 4.15, "r²SCAN": 2.63}, "its_width_at_0_K_eV": {"HSE06": 0.5, "DD-r²SCAN": 0.5, "HISS": 0.5, "r²SCAN": 0.5}, "absorbed_light_that_frees_the_carrier_eV": {"HSE06": 6.75, "DD-r²SCAN": 8.58, "HISS": 7.62, "r²SCAN": 5.69}, "doubts_on_the_cross_section": "A point charge overstates the repulsion of so heavy or weakly screened a carrier.", "direct_multiphonon_cross_section_at_300_K_cm²": {"r²SCAN": "under 1e-24"}, "in_HSE06": {"coupling_eV_per_u½Å": 0.0021, "coupling_taken_at": "Si_i(+2)", "Sommerfeld_factor_at_300_K": 4.2e-10}}, "agreement_between_methods": {"the_level_lies": {"in the gap's upper half": "HSE06, DD-r²SCAN, HISS and r²SCAN"}, "the_electron's_capture_is": {"inverted": "HSE06, DD-r²SCAN, HISS and r²SCAN"}, "the_hole's_capture_is": {"inverted": "HSE06, DD-r²SCAN, HISS and r²SCAN"}, "range_of_λ_among_the_hybrids_as_percent_of_its_mean": 10}, "atoms_in_HSE06": {"orbital_that_takes_the_carrier": "By Löwdin's projections at x = 0.43 and one k-point, which can make like atoms differ, it has 80% on Si2 (mostly p) and 6% on O4 (mostly p), and 0% on the half of the atoms that is furthest from the defect.", "bonds_and_near_distances_that_change_most_Å_from_+2_to_+1": ["O7–Si2 2.151 → 2.952", "O6–Si2 1.987 → 2.685", "Si5–O7 1.690 → 1.603", "O6–Si4 1.692 → 1.616", "O4–Si2 1.610 → 1.673", "O7–Si3 1.656 → 1.598"], "columns": "atom | place at x = 0, in Å from the defect's middle | move to x = 1, in Å | moments at x = 0 and 1, in μB | Bader charges likewise", "nearest_atoms": ["Si1 | -1.46 0.35 -0.68 | 0.00 0.03 0.03 | 0.00 0.01 | 3.33 3.33", "Si2 | 1.92 -0.07 0.34 | -0.47 -0.18 0.31 | 0.00 0.64 | 1.75 0.97", "O1 | -1.81 -1.19 -0.67 | 0.02 0.03 -0.04 | 0.00 0.00 | -1.66 -1.66", "O2 | -1.62 0.99 0.76 | -0.10 0.04 0.01 | 0.00 0.00 | -1.67 -1.67", "O3 | -0.04 0.56 -1.36 | 0.07 0.02 0.17 | 0.00 0.02 | -1.69 -1.69", "O4 | 1.20 -0.92 1.51 | -0.78 -0.11 0.23 | 0.00 0.08 | -1.67 -1.69", "O5 | -2.38 1.34 -1.83 | 0.06 0.02 -0.02 | 0.00 0.00 | -1.70 -1.70", "O6 | 3.58 0.63 1.17 | 0.27 0.26 -0.24 | 0.00 0.00 | -1.71 -1.69", "O7 | 3.54 -1.36 -0.23 | 0.40 -0.05 -0.19 | 0.00 0.03 | -1.68 -1.70", "Si3 | 4.69 -0.39 0.46 | 0.09 0.09 -0.11 | 0.00 0.01 | 3.34 3.35", "Si4 | 3.50 1.98 2.19 | 0.01 0.01 -0.12 | 0.00 0.02 | 3.35 3.35", "Si5 | 3.47 -2.54 -1.43 | 0.10 -0.02 -0.04 | 0.00 0.02 | 3.35 3.35"]}, "curves_in_HSE06": {"columns": "x | Q in u½Å | the cell's energy in eV above its own minimum, of Si_i(+2) | of Si_i(+1). Brackets mark a point that the curve leaves out, as one charge's electrons are changing their state there or before it, and a dash one that wasn't obtained.", "points": ["-0.64 | -5.23 | 2.650 | –", "-0.51 | -4.14 | 1.443 | –", "-0.36 | -2.98 | 0.636 | –", "-0.25 | -2.04 | 0.262 | (2.316)", "0.00 | 0.00 | 0.000 | 1.558", "0.14 | 1.17 | 0.051 | 1.190", "0.29 | 2.34 | 0.166 | 0.873", "0.43 | 3.51 | 0.309 | 0.595", "0.57 | 4.68 | 0.460 | 0.357", "0.71 | 5.86 | 0.618 | 0.169", "0.86 | 7.03 | 0.791 | 0.045", "1.00 | 8.20 | 0.994 | 0.000", "1.26 | 10.30 | 1.491 | 0.165", "1.48 | 12.15 | 2.149 | 0.623", "1.71 | 13.99 | 3.090 | 1.419", "1.93 | 15.86 | 4.410 | 2.619"]}, "host_crystal": {"primitive_cell_Å": ["4.9192 0.0000 0.0000", "-2.4596 4.2602 0.0000", "0.0000 0.0000 5.4160"], "supercell_matrix": [[-2, 1, 0], [-2, -3, 0], [2, 1, 2]], "nearest_image_Å": 13, "means_over_directions_in_r²SCAN": {"optical_permittivity": 2.4, "static_permittivity": 4.5, "mean_longitudinal_optical_phonon_meV": 124}, "masses_of_one_band_and_valley_in_HSE06": {"electron": {"density_of_states": 0.49, "harmonic_mean": 0.49}, "hole": {"density_of_states": 4.2, "harmonic_mean": 3.0}}}, "notes_on_the_results": {"notes_with_values_in_HSE06_unless_they_name_another_method": ["This Si_i(+1) lies 0.93 eV above the lowest that was found at that charge, and so is metastable. The level between the two charges' lowest states is at 3.93 eV from the valence band's edge.", "In HSE06, DD-r²SCAN and HISS the level stops moving along the line before it reaches the valence band. An excited state, which an extended curve may follow, or other motions could still take it there, so this doesn't show that holes are captured slowly.", "In HSE06, DD-r²SCAN, HISS and r²SCAN an atom moves by over 0.6 Å, so one straight vibration describes the change only roughly.", "In r²SCAN the bound on the hole's barrier holds only on this straight line. Two parabolas with the mean relaxation energy would cross at under half that height, so a bent path may be far lower.", "A level that involves a strongly relaxed state can depend on the cell. "]}, "run_times": ["HSE06 relaxation and search for lower electronic states in our DFT code, 4 runs (145 atoms): 15 to 21 s each on one H200.", "HSE06 in our DFT code: both charges' relaxations, the points of both curves, and the searches for lower electronic states (145 atoms): 109 s on one H200.", "HSE06 relaxation of the perfect supercell, and band edges in the primitive cell, in our DFT code (144 atoms): 15 s on one H200.", "HSE06 electron–phonon couplings with the band edges in our DFT code (145 atoms): 104 s on one H200.", "DD-r²SCAN in our DFT code: both charges' relaxations, the points of both curves, and the searches for lower electronic states (145 atoms): 213 s on one H200.", "DD-r²SCAN relaxation of the perfect supercell, and band edges in the primitive cell, in our DFT code (144 atoms): 14 s on one H200.", "HISS in our DFT code: both charges' relaxations, the points of both curves, and the searches for lower electronic states (145 atoms): 169 s on one H200.", "HISS relaxation of the perfect supercell, and band edges in the primitive cell, in our DFT code (144 atoms): 24 s on one H200.", "r²SCAN in our DFT code: both charges' relaxations, the points of both curves, and the searches for lower electronic states (145 atoms): 356 s on 32 vCPUs (AMD EPYC).", "r²SCAN relaxation of the perfect supercell, and band edges in the primitive cell, in our DFT code (144 atoms): 10 s on 32 vCPUs (AMD EPYC)."]}